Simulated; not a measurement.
{"formula": "Mn2CoGe", "space_group": "Imm2", "property": "dilute substitutional solute", "of": {"solute": "Ga"}, "method": {"name": "r²SCAN supercell, relaxed in a fixed cell and corrected for its strain", "program": "dft", "known_error": "In pure non-magnetic metals, plain r²SCAN missed 22 measured heats of solution by 0.13 eV on average and up to 0.5, 32 changes of volume by 0.6 Å³ and up to 3.8, with transition metals' the worst, and 18 bindings with a vacancy by 0.07 eV and up to 0.2, and all three heats at saturation were 0.3 to 0.7 eV too high; no compound was checked; no magnet was checked in this functional."}, "notes": ["One atom of Ga took the place of one of Ge or Co or Mn in an antiferromagnetic supercell of 64 atoms that repeats every 10.4 Å, and the atoms were relaxed in the fixed cell. Each of four unlike sites was calculated.", "An element's sites are numbered in the order in which the structure lists them.", "The remaining notes are on the crystal's structure and ground state.", "r²SCAN puts the magnetic metals Cr, Fe and Co too low in energy beside many of their compounds, so one that has been made can seem unstable, most of all where that element is among its competing phases.", "r²SCAN can give a metal moments that are too large, or that the real one lacks, and can choose the wrong order.", "r²SCAN's large moments on Mn made several metals' volumes over 5% too large in our tests."], "caution": "The crystal's structure or ground state is in some doubt; see the notes after the results.", "structure": {"cell": {"a": 3.331, "b": 3.972, "c": 7.922}, "sites": [["Mn", "2a", 0, 0, 0], ["Mn", "2b", 0, 0.5, 0.2505], ["Co", "2a", 0, 0, 0.5023], ["Ge", "2b", 0, 0.5, 0.7566]], "relaxed_in": "r²SCAN", "starting_structure": "a calculated one from the Materials Project"}, "values": {"replaces": "Ge", "heat_of_solution_from_its_element_eV": -0.66, "chemical_potential_of_the_replaced_atom_for_that_heat_from_its_element_eV": -0.23, "heat_of_solution_at_saturation_eV": -0.23, "change_of_volume_Å3_per_solute_atom": 0.1}, "ground_state": {"method": "r²SCAN", "program": "dft", "energy_above_hull_meV_per_atom": 92, "magnetic_order": "antiferromagnetic"}, "notes_on_the_results": {"notes": ["Its heat of solution on Ge is −0.66 eV, counted from α-Ga (space group Cmce), so dissolving it gives off heat. By these energies the host lies above a mixture of other phases, and so can't grow in equilibrium. The conditions that those would set stand in for its growth, with a chemical potential, counted from the element at 0 K, of −0.23 eV for Ge. The heat would be 0.44 eV on Co, 0.51 eV on Mn1 and 0.63 eV on Mn2. At saturation the heat on Ge is −0.23 eV, with chemical potentials, counted from the elements at 0 K, of −0.43 eV for Ga and −0.23 eV for Ge, in equilibrium with solid Mn₂Co from our own calculations, solid Mn₅Ge₃ from the Materials Project, solid Co₂MnGe from the Materials Project and solid Mn₂CoGa from our own calculations. That heat depends on how stable solid Mn₂Co and solid Mn₂CoGa really are, for which only a predicted structure was used. With little or no cost even then, it may dissolve far beyond the dilute limit, or form a compound that isn't listed. The host lies 92 meV per atom above its competing phases of other formulas, and is taken as level with them for the chemical potentials, which is a convention: setting them by the host and some of those phases could move a heat by many times that much.", "With the Ga on Ge, relaxing moves the nearest atoms: 4 Co by under 0.01 Å; 8 Mn by 0.01 Å outwards. The Ga stays on the site, and as nearest neighbours has 4 Co at 2.56 to 2.83 Å and 8 Mn at 2.61 to 2.76 Å. By the cell's stress and the host's bulk modulus, each atom of Ga would hardly change the crystal's volume, by 0.1 Å³. The Ga has next to no moment.", "On Co the Ga would change the volume by +6.9 Å³, and has 8 Mn at 2.60 to 2.76 Å and 4 Ge at 2.69 to 2.86 Å. On Mn1 it would change the volume by +2.3 Å³, and has 4 Mn at 2.57 to 2.75 Å, 4 Co at 2.59 Å and 4 Ge at 2.70 to 2.91 Å. On Mn2 it would change the volume by +2.3 Å³, and has 4 Co at 2.54 to 2.79 Å, 4 Mn at 2.58 to 2.80 Å and 4 Ge at 2.66 Å.", "No site between the atoms was calculated. Each cell was relaxed again after the Ga had been pushed 0.3 Å off its place, so that no symmetry could hold it. That gained no more than 0.02 eV. A lower form may still have been missed. Zero-point motion and the entropy of vibrations are left out.", "The remaining notes are on the crystal's structure and ground state.", "The crystal's relaxation began in space group F-43m with 4 atoms in the primitive cell, and didn't keep that symmetry.", "Against the structure on which the magnetic orders were first compared, the lowest one's relaxation strains the crystal by up to 28.0%."]}, "run_times": {"this_property": ["Choice of a supercell: 2 s on 16 vCPUs (AMD EPYC).", "r²SCAN single point (8 atoms, 1,536 k-points, spin-polarised): 16 s on 16 vCPUs (AMD EPYC).", "r²SCAN single point, 6 runs (spin-polarised): from 21 s (8 atoms, 1,536 k-points) to 5.8 min (64 atoms, 192 k-points) on 16 vCPUs (AMD EPYC), summing to 22 min.", "r²SCAN relaxation in a fixed cell, 12 runs (64 atoms, 16 k-points, spin-polarised): from 67 s (4 steps) to 2.8 min (5 steps) on 16 vCPUs (AMD EPYC), summing to 21 min.", "Together these used 12 vCPU-hours.", "Its runs, timed or not, include those on the perfect crystal, but not any shared ones behind its elements' energies and its competing phases."]}}